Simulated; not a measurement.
{"formula": "CaAs2P", "space_group": "P-1", "property": "relaxed structure and formation energy", "method": {"name": "r²SCAN", "program": "dft", "known_error": "On compounds other than oxides and halides in our tests, it missed measured formation enthalpies by 0.06 eV per atom and volumes by 1.6% on average. Its competing phases and elements may have used any of our builds. Put on one zero, their energies agreed within 0.13 meV per atom in nine of ten, but about one magnetic run in fifty ended in another state."}, "notes": ["A learned potential took the relaxation's first steps, and DFT finished it. No distortion of lower symmetry was looked for, except any that an order of spins or orbitals brings, so the crystal may be unstable against one.", "The hull is built from a list of measured and predicted phases of these elements, in the same method. Most of those were relaxed by a learned potential and then loosely by DFT, which in a few left the potential's cell as it was.", "A label such as As1 counts that element's sites, in the structure's order.", "The formation energy is relative to fcc Ca, black As (not its usual form) and black P (measured enthalpies usually start from red P or else from white P, which lies higher).", "Our list of phases has no other structure of this formula, so none was compared."], "caution": "Some of these results are doubtful; see the notes after them.", "structure": {"cell": {"a": 5.846, "b": 5.788, "c": 5.871, "alpha": 80.14, "beta": 69.26, "gamma": 75.82}, "sites": [["Ca", "2i", 0.1449, 0.1865, 0.1474], ["As", "2i", 0.2845, 0.1018, 0.6062], ["As", "2i", 0.3151, 0.6414, 0.1113], ["P", "2i", 0.3049, 0.5022, 0.5103]], "relaxed_in": "r²SCAN", "before_relaxation": {"source": "a calculated one, made by putting other elements into a structure from the Materials Project or the Crystallography Open Database and relaxing it with the learned potential PET-OMat", "space_group": "P-1", "cell": {"a": 5.829, "b": 5.869, "c": 5.911, "alpha": 78.76, "beta": 69.09, "gamma": 74.54}, "sites": [["Ca", "2i", 0.1585, 0.1835, 0.1553], ["As", "2i", 0.2833, 0.1031, 0.622], ["As", "2i", 0.3079, 0.6448, 0.1101], ["P", "2i", 0.3013, 0.506, 0.514]]}}, "values": {"formation_energy_eV_per_atom": -0.696, "energy_above_hull_meV_per_atom": 5, "cohesive_energy_eV_per_atom": 3.5, "band_gap_eV": 0.0, "states_at_fermi_level_per_eV_per_atom": 0.007, "unenhanced_sommerfeld_coefficient_mJ_per_K2_per_mol_of_atoms": 0.015, "density_g_per_cm3": 4.09, "volume_Å3_per_atom": 22.42, "magnetic_order": "none", "dimensions_of_bonding": 3, "is_polar": false, "nearest_neighbours_Å": {"P–P": 2.24, "As–P": 2.31, "Ca–As": 2.99}, "neighbours": {"Ca": "7 As at 2.99 to 3.40 Å and 1 P at 3.06 Å [1 more P at 3.51 Å]", "As1": "1 P at 2.31 Å, 1 As at 2.47 Å (P–As–As 103°) and 3 Ca (1 at 3.01, 1 at 3.08 and 1 at 3.14 Å)", "As2": "1 P at 2.33 Å, 1 As at 2.46 Å (P–As–As 99°) and 4 Ca at 2.99 to 3.40 Å", "P": "1 P at 2.24 Å, 2 As at 2.31 and 2.33 Å and 1 Ca at 3.06 Å"}, "shortest_distances_of_other_pairs_Å": {"Ca–Ca": 3.96}, "lowest_mixture_of_other_formulas": [{"formula": "CaAs3", "space_group": "P-1", "share_of_atoms": 0.667, "formation_energy_eV_per_atom": -0.675, "structure_is_from": "the Materials Project"}, {"formula": "CaP3", "space_group": "P-1", "share_of_atoms": 0.333, "formation_energy_eV_per_atom": -0.753, "structure_is_from": "the Materials Project"}], "energy_above_that_mixture_meV_per_atom": 5}, "notes_on_the_results": {"notes": ["The states at the Fermi level are averaged over about 0.1 eV. The mesh of k-points doesn't resolve so few, so they and the Sommerfeld coefficient are only rough.", "No moments survive from a start with parallel spins.", "Any gap is under 0.05 eV, as the valence and conduction bands touch or nearly do. They are at most 0.01 eV apart.", "Its bands, in r²SCAN, touch or overlap only slightly, and that functional can close a real gap."]}, "run_times": {"relaxation_and_ground_state": ["The learned potential PET-MAD, first guess at the structure, which DFT may not use (8 atoms): 10 s on 4 vCPUs (Intel Xeon).", "r²SCAN single point, 4 runs (8 atoms): from 11 s (180 k-points, light settings) to 50 s (560 k-points) on 4 vCPUs (Intel Xeon), summing to 1.9 min.", "r²SCAN relaxation (8 atoms, 120 k-points, 8 steps): 40 s on 4 vCPUs (Intel Xeon Platinum 8488C).", "r²SCAN relaxation (8 atoms, 240 k-points, 3 steps): 6 s on 16 vCPUs (AMD EPYC).", "r²SCAN single point with band energies (8 atoms, 140 k-points, bands at 387 k-points): 21 s on 16 vCPUs (Intel Xeon).", "r²SCAN single point with band energies, 2 runs (8 atoms, 140 k-points): 15 s (bands at 7 k-points) and 15 s (bands at 15 k-points) on 4 vCPUs (Intel Xeon 6975P-C).", "Together these used 20 vCPU-minutes."]}}